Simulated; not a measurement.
{"formula": "AlCr2Se4", "space_group": "Fd-3m", "property": "magnetocrystalline anisotropy and orbital moments", "method": {"name": "r²SCAN with spin–orbit coupling, by second variation with a local stand-in for r²SCAN's exchange–correlation kernel in the spins' response", "program": "dft", "known_error": "We haven't tested its orbital moments against measurements."}, "notes": ["Orbital moments are means over a site's atoms, within atomic spheres, in second variation, and positive where parallel to the atom's spin.", "The finest k-mesh has 125 points, with 166 empty bands and a smearing of 0.1 eV.", "The remaining notes are on the crystal's structure and ground state.", "Without a U, r²SCAN can turn an insulating sulfide or selenide with moments into a metal, as r²SCAN did GaV₄S₈ in our tests, though most such metals had no gap in HSE06 either.", "r²SCAN can give a metal moments that are too large, or that the real one lacks, and can choose the wrong order."], "values": {"anisotropy_constant_MJ_per_m3": null, "spin_magnetisation_T": 0.54, "orbital_moments_μB": {"spins along a": {"Cr": -0.007, "Se": 0.003}}}, "structure": {"origin_choice": 2, "cell": {"a": 10.616}, "sites": [["Al", "8a", 0.125, 0.125, 0.125], ["Cr", "16d", 0.5, 0.5, 0.5], ["Se", "32e", 0.257, 0.257, 0.257]], "relaxed_in": "r²SCAN", "starting_structure": "a calculated one from the Alexandria database"}, "ground_state": {"method": "r²SCAN", "program": "dft", "energy_above_hull_meV_per_atom": 32, "magnetic_order": "ferromagnetic"}, "notes_on_the_results": {"notes": ["Spin–orbit coupling is added to the collinear state by second variation. In r²SCAN the spin moments within atomic spheres are Al 0.05, Cr 3.28, Se −0.08 μB.", "The crystal and its order are cubic, so to second order in the coupling no direction is favoured. The fourth-order constant that is left isn't calculated. In a metal it is usually some hundredths of a MJ/m³, but can be much more where an atom has a large orbital moment."]}, "run_times": {"this_property": ["r²SCAN single point with force-theorem magnetic anisotropy (14 atoms, 5×5×5 k-mesh, spin-polarised): 75 s on 4 vCPUs (AMD EPYC)."]}}